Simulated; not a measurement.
{"formula": "Mg2Pd3Al9", "space_group": "C2/c", "property": "plasma frequency and Fermi velocity", "method": {"name": "r²SCAN", "program": "The DFT code and BoltzTraP2 26.3.1", "known_error": "In our tests on 28 metals, its plasma frequencies missed the measured ones by 13% in the median and were mostly too high, most of all in the magnets Fe and FeSn, at 1.7 and 2.6 times the measured."}, "notes": ["BoltzTraP2 interpolated the bands from 7568 irreducible k-points. The sums over the Fermi surface are at 300 K, without spin–orbit coupling. The plasma frequency is Drude's, unscreened. All electrons are taken to have one mean free path λ, which isn't calculated. Correlations that make electrons heavier are left out."], "structure": {"cell": {"a": 13.194, "b": 7.39, "c": 10.412, "beta": 115.51}, "sites": [["Mg", "8f", 0.1773, 0.0711, 0.2471], ["Pd", "4c", 0.25, 0.25, 0], ["Pd", "8f", 0.0891, 0.2452, 0.51], ["Al", "4e", 0, 0.3476, 0.25], ["Al", "8f", 0.0555, 0.0751, 0.9149], ["Al", "8f", 0.1016, 0.3214, 0.7504], ["Al", "8f", 0.1036, 0.4076, 0.0645], ["Al", "8f", 0.2228, 0.4108, 0.4248]], "relaxed_in": "r²SCAN", "starting_structure": "a calculated one from the Alexandria database"}, "values": {"plasma_frequency_eV": 3.42, "rms_fermi_velocity_1e5_m_per_s": 5.94, "resistivity_times_mean_free_path_1e-16_ohm_m2": 27.0, "lowest_plasma_frequency_eV": 2.72, "highest_plasma_frequency_eV": 3.86, "resistivity_times_mean_free_path_along_best_axis_1e-16_ohm_m2": 21.2, "resistivity_times_mean_free_path_along_worst_axis_1e-16_ohm_m2": 39.4}, "ground_state": {"method": "r²SCAN", "program": "dft", "energy_above_hull_meV_per_atom": 17, "magnetic_order": "none"}, "notes_on_the_results": {"notes": ["The plasma frequency is 3.86 eV along a, 3.56 along b and 2.72 normal to the ab plane, with a root mean square of 3.42. On their own k-mesh, these sums have 0.21 states per eV and atom at the Fermi level.", "The resistivity times λ is 21.2 × 10⁻¹⁶ Ω m² at 4° from a, 26.0 along b and 39.4 at 4° from the normal to the ab plane, with a harmonic mean of 27.0."]}, "run_times": {"this_property": ["r²SCAN single point with band energies, 23 runs (28 atoms, 108 k-points): from 17 s (bands at 57 k-points) to 83 s (bands at 841 k-points) on 16 vCPUs (AMD EPYC), summing to 21 min.", "BoltzTraP2, band interpolation and Boltzmann transport, 5 runs (28 atoms): from 3 s (8 bands, 57 irreducible k-points) to 43 s (9 bands, 2,646 irreducible k-points) on 4 vCPUs (Intel Xeon), summing to 66 s.", "BoltzTraP2, band interpolation and Boltzmann transport (28 atoms, 9 bands, 7,568 irreducible k-points): 2.4 min on 32 vCPUs (Intel Xeon).", "Together these used 6.9 vCPU-hours."]}}